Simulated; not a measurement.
{"material": "amorphous Zn₇₁Sn₂₉ oxide", "family": "amorphous oxide semiconductors", "design": {"base": "Zn", "second": "Sn", "second_percent": 29, "third": null, "third_percent": 0, "fourth": null, "fourth_percent": 0}, "nominal_atomic_percent": {"O": 56.33, "Sn": 12.66, "Zn": 31.0}, "method": "One cell of this glass, which learned potentials quenched from the melt and DFT then relaxed. One cell's values scatter about the glass's. Springs kept the hot anions from pairing. So fast a quench leaves more disorder than a real glass has, and the composition may really crystallise or unmix. VASP then calculated the cells in r²SCAN+rVV10 at one k-point, without spin. A cell counts as relaxed if no force is over 0.15 eV/Å. A learned potential proposes how the ions follow a strain or a field, and directions in which it slides are pinned. That can leave one cell's modulus a fifth too high. The moduli are Voigt's averages, an upper bound. Neighbours are counted within 1.32 times the cation's usual distance to its three nearest anions, and their means are over the cations. The mean bond length averages each kind of bond's median. The formation energy is from the elements' crystals and molecules, whose runs had their own cutoff and k-meshes, with no correction. The electrons' responses are plain r²SCAN's. ε∞ is from our DFT code, by perturbation theory on a 3×3×3 mesh, with the cells as VASP had relaxed them. The ions' part of κ is VASP's, with Born charges from a finite field at one k-point. The spectrum is VASP's, of independent electrons on a 3×3×3 mesh, with the empty bands raised by HSE06's shift. Tauc's line is fitted where α is 30,000 to 200,000 per cm, and no gap is given where it ends well below the cells' lowest transitions. The index is at 633 nm, from our DFT code's ε∞, with that spectrum's dispersion.", "check_against_measurements": {"summary": "Against measurements on dense films and bulk glasses of oxides and oxynitrides, this method's mean error, and its root-mean-square error in a change, were: density 1% low and 5% (45 cases); Young's modulus 18% low and 21% (29 cases); index 1% high and 3% (34 cases); dielectric constant κ 3% low and 37% (76 cases); Tauc gap 13% low and 23% (31 cases, and 1 with no value). Over amorphous materials of all sorts, they were 1% high and 2% for 50 bond lengths, and 1% high and 13% for 53 coordination numbers. No formation energy or thermal conductivity was compared. Those cases had ε∞ from VASP's finite field at one k-point, so the index and κ with our DFT code's ε∞ haven't been compared with measurements.", "properties": {"density": {"bar": "met", "least_change_taken_as_resolved": "12%"}, "Young's modulus": {"bar": "missed, with an error in a change of 21% (23% among films), against a bar of 11% and 64% for predicting no change", "least_change_taken_as_resolved": "26%"}, "refractive index": {"bar": "missed, with an error in a change of 4.1% among films, against a bar of 3.5% and 19% for predicting no change", "least_change_taken_as_resolved": "7%"}, "dielectric constant κ": {"bar": "missed, with an error in a change of 37% (45% among films), against a bar of 15% and 90% for predicting no change", "least_change_taken_as_resolved": "57%"}, "mean bond length": {"bar": "missed, with an error in a change of 2.7% among films, against a bar of 2% and 22% for predicting no change", "least_change_taken_as_resolved": "4%"}, "mean coordination number": {"bar": "missed, with an error in a change of 13% (15% among films), against a bar of 10% and 69% for predicting no change", "least_change_taken_as_resolved": "17%"}}}, "atoms_in_the_cell": {"O": 58, "Sn": 13, "Zn": 32}, "density_g_per_cm3": 6.054, "youngs_modulus_gpa": 110.44, "mean_coordination": 4.8, "mean_bond_length_angstrom": 2.022, "formation_energy_ev_per_atom": -1.635, "static_dielectric_constant": 14.208, "refractive_index": 2.152, "bulk_modulus_gpa": 118.23, "shear_modulus_gpa": 41.077, "electronic_dielectric_constant": 4.334, "hse06_gap_between_levels_at_gamma_ev": 2.284, "failures": [], "structure_from_the_learned_potential": {"cubic_cell_side_angstrom": 10.805, "positions_angstrom": {"O": [[5.349, 8.361, 5.309], [8.17, 8.537, 10.662], [9.64, 2.715, 4.089], [7.63, 9.386, 6.803], [0.214, 6.901, 6.302], [0.908, 4.857, 8.602], [5.852, 5.668, 6.392], [8.166, 7.03, 5.35], [10.037, 8.887, 4.28], [10.672, 2.264, 1.464], [0.904, 4.044, 5.601], [1.547, 1.686, 6.991], [6.186, 5.609, 3.422], [2.064, 6.477, 0.81], [4.54, 10.624, 3.354], [5.183, 2.675, 0.725], [7.229, 0.343, 4.805], [10.082, 7.876, 1.833], [7.752, 3.284, 2.411], [2.428, 8.985, 5.004], [3.822, 4.505, 2.82], [0.461, 7.462, 9.369], [6.814, 1.994, 7.875], [0.863, 4.751, 2.736], [1.57, 10.682, 9.091], [10.531, 2.051, 9.524], [6.797, 4.596, 8.951], [7.855, 2.158, 10.541], [6.453, 5.238, 0.76], [0.126, 9.694, 7.034], [2.785, 1.164, 1.136], [3.174, 8.99, 10.403], [9.294, 4.748, 7.073], [3.845, 3.512, 7.079], [0.479, 0.472, 3.892], [3.126, 5.888, 5.365], [7.294, 3.401, 5.59], [9.763, 1.597, 6.582], [7.206, 8.482, 2.782], [9.238, 5.483, 3.631], [6.042, 0.049, 0.588], [9.101, 10.729, 9.145], [5.357, 7.575, 0.168], [6.093, 10.299, 8.762], [6.14, 7.689, 8.486], [8.816, 0.097, 1.918], [2.164, 3.889, 10.673], [4.535, 0.513, 6.222], [2.328, 2.3, 4.16], [4.252, 7.656, 2.732], [1.685, 9.513, 2.108], [5.58, 2.344, 3.498], [3.222, 8.334, 7.587], [9.637, 4.647, 0.454], [4.221, 1.448, 9.281], [8.782, 7.506, 8.032], [3.923, 5.801, 8.992], [10.768, 10.228, 0.434]], "Sn": [[6.668, 7.503, 6.54], [9.476, 1.059, 0.179], [7.802, 9.163, 8.837], [0.436, 2.099, 5.221], [10.785, 0.66, 8.074], [9.764, 3.92, 2.389], [6.157, 1.304, 9.796], [5.705, 3.98, 2.232], [7.59, 2.11, 4.073], [10.277, 6.188, 8.05], [5.745, 6.058, 9.767], [10.464, 9.821, 2.546], [1.99, 10.39, 0.237]], "Zn": [[10.061, 8.219, 10.688], [2.074, 7.358, 6.003], [8.758, 7.462, 3.455], [0.768, 9.835, 5.219], [6.118, 7.077, 1.957], [1.546, 8.832, 8.387], [3.554, 7.659, 0.955], [5.921, 3.725, 7.266], [0.546, 6.52, 1.982], [3.537, 1.57, 7.502], [2.445, 4.331, 4.293], [9.444, 8.499, 6.196], [7.454, 5.194, 4.847], [4.619, 8.937, 9.135], [1.871, 3.748, 7.318], [3.451, 2.571, 10.581], [4.113, 1.406, 4.509], [0.29, 3.702, 10.303], [2.5, 4.676, 1.54], [6.548, 0.369, 6.701], [1.49, 1.691, 2.488], [4.905, 0.964, 1.834], [7.86, 4.12, 10.578], [3.996, 5.53, 7.08], [7.351, 9.649, 1.247], [8.5, 2.987, 7.186], [3.232, 9.21, 3.26], [10.219, 5.292, 5.315], [4.587, 6.482, 4.233], [2.16, 5.861, 9.78], [6.183, 9.659, 3.988], [3.936, 9.483, 6.185]]}}, "structure_relaxed_by_dft": {"cubic_cell_side_angstrom": 10.777, "positions_angstrom": {"O": [[5.335, 8.313, 5.289], [8.147, 8.5, 10.645], [9.625, 2.707, 4.059], [7.611, 9.359, 6.784], [0.206, 6.875, 6.291], [0.904, 4.843, 8.572], [5.832, 5.635, 6.357], [8.157, 6.995, 5.341], [10.013, 8.867, 4.282], [10.655, 2.274, 1.442], [0.903, 4.03, 5.591], [1.541, 1.667, 6.968], [6.188, 5.589, 3.41], [2.039, 6.469, 0.838], [4.524, 10.585, 3.346], [5.182, 2.696, 0.676], [7.244, 0.312, 4.78], [10.053, 7.871, 1.84], [7.745, 3.276, 2.379], [2.424, 8.956, 4.995], [3.832, 4.481, 2.814], [0.468, 7.432, 9.35], [6.798, 1.989, 7.857], [0.866, 4.734, 2.747], [1.555, 10.679, 9.082], [10.48, 2.061, 9.482], [6.77, 4.593, 8.909], [7.832, 2.165, 10.514], [6.434, 5.246, 0.748], [0.132, 9.661, 7.034], [2.801, 1.175, 1.14], [3.127, 8.959, 10.365], [9.253, 4.732, 7.043], [3.834, 3.492, 7.03], [0.48, 0.477, 3.883], [3.118, 5.876, 5.356], [7.27, 3.352, 5.548], [9.726, 1.576, 6.55], [7.18, 8.456, 2.771], [9.214, 5.476, 3.607], [6.021, 0.061, 0.592], [9.069, 10.698, 9.129], [5.336, 7.59, 0.146], [6.074, 10.274, 8.752], [6.118, 7.657, 8.457], [8.773, 0.133, 1.94], [2.151, 3.894, 10.652], [4.544, 0.503, 6.202], [2.34, 2.289, 4.153], [4.236, 7.616, 2.726], [1.673, 9.49, 2.105], [5.582, 2.309, 3.455], [3.223, 8.294, 7.575], [9.612, 4.668, 0.437], [4.186, 1.421, 9.261], [8.749, 7.476, 8.029], [3.889, 5.768, 8.985], [10.727, 10.221, 0.445]], "Sn": [[6.66, 7.469, 6.525], [9.443, 1.068, 0.18], [7.775, 9.134, 8.82], [0.435, 2.096, 5.207], [10.745, 0.658, 8.053], [9.742, 3.925, 2.368], [6.129, 1.321, 9.775], [5.709, 3.967, 2.217], [7.601, 2.069, 4.024], [10.237, 6.161, 8.035], [5.715, 6.046, 9.737], [10.424, 9.811, 2.551], [1.981, 10.38, 0.248]], "Zn": [[10.042, 8.185, 10.667], [2.06, 7.337, 6.002], [8.723, 7.441, 3.448], [0.775, 9.819, 5.218], [6.101, 7.055, 1.942], [1.562, 8.819, 8.39], [3.537, 7.639, 0.949], [5.903, 3.701, 7.209], [0.552, 6.525, 2.043], [3.522, 1.544, 7.479], [2.484, 4.304, 4.314], [9.426, 8.484, 6.186], [7.442, 5.157, 4.843], [4.613, 8.925, 9.141], [1.868, 3.733, 7.306], [3.435, 2.588, 10.534], [4.113, 1.4, 4.495], [0.287, 3.699, 10.271], [2.493, 4.668, 1.553], [6.546, 0.366, 6.677], [1.503, 1.711, 2.479], [4.879, 0.975, 1.831], [7.849, 4.128, 10.516], [3.977, 5.523, 7.074], [7.324, 9.628, 1.242], [8.475, 2.971, 7.166], [3.217, 9.175, 3.247], [10.196, 5.274, 5.287], [4.6, 6.466, 4.242], [2.12, 5.877, 9.768], [6.158, 9.625, 3.979], [3.935, 9.45, 6.172]]}}, "run_times": ["r²SCAN response to a field in our DFT code, 4 runs (101 to 103 atoms): 29 to 37 s each on one H100."]}